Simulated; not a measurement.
{"property": "capture of carriers at a defect's level", "host": "wurtzite GaN", "formula": "GaN", "space_group": "P6_3mc", "defect": "As on a site of N next to Fe on a site of Ga", "symbol": "As_N–Fe_Ga", "level": "(0/-1)", "series": ["Capture at the levels of As_N–Fe_Ga in wurtzite GaN", "Capture at the (0/-1) level of As_N in wurtzite GaN, alone and with a neighbouring defect", "Capture at the (0/-1) level of Fe_Ga in wurtzite GaN, alone and with a neighbouring defect"], "method": "Every value is calculated by DFT, and not measured, in our plane-wave PAW DFT code. Each is under its method's name: the screened hybrid HSE06; DD-r²SCAN, which is r²SCAN with a share of 1/ε∞ = 0.184 of unscreened exact exchange; the middle-range hybrid HISS; or plain r²SCAN, whose gap is too narrow. The cell has 156 sites, on r²SCAN's lattice, with one mean-value k-point and smooth cutoffs centred on 480 eV (HSE06 and HISS) and 510 eV (DD-r²SCAN and r²SCAN). Each charge's start came from a search of many sites, shapes and spins in r²SCAN and HSE06, on an earlier build. HSE06 relaxed those starts. To find two states that a downhill path joins, one charge's structure is then given the other charge and relaxed. Each method relaxed both states at those spins, and followed each along the line through the minima, with closed shells kept unpolarised. Lower electronic states were searched for at both minima's structures, and not at the other points. The points take a looser SCF tolerance than the default, which moved a test's energy by under 0.2 meV. Where the carrier leaves its orbital on the defect, the difference of the two curves is extended as a straight line. Levels have Kumagai and Oba's correction (Phys. Rev. B 89, 195205), and count from that method's own band edges. The ions beyond the cell are added, as a second vibration that a point charge displaces, to the relaxation energies, Huang–Rhys factors, light, barriers and cross-sections. Cross-sections follow Alkauskas, Yan and Van de Walle (Phys. Rev. B 90, 075202), on each method's anharmonic curves. All take HSE06's electron–phonon coupling with the bands within 26 meV of the edge, uncorrected for the cell's charge, and a point charge's Sommerfeld factor at HSE06's harmonic mean mass. That analysis is by our own code. There is no spin–orbit coupling, dispersion term, vibrational entropy or narrowing of the gap by vibrations.", "lab_check": {"result": "This kind missed most of the marks that were set before it was compared with measurements. Only its levels passed. The figures are HSE06's, mostly for Si, Ge and GaN, and no gate oxide or silicon nitride was checked.", "levels": "Passed in HSE06 and DD-r²SCAN, and missed in the other two. 55 of 57 were found, and missed by 0.13 eV on average (10% of the gap), and by up to 0.67. DD-r²SCAN's missed by 0.13, HISS's by 0.18 and r²SCAN's by 0.28. Differences within a host missed by 0.14 eV, which is 90% of their mean size, though those over 0.2 eV had the right sign in 93% of pairs. The only three in oxides (Ga₂O₃ and ZnO) were all about 0.4 eV too shallow (34 to 71% of their depth). HSE06's gaps of GaN and AlN are 8% too narrow, and the other hybrids' 5 to 16% too wide. Oxides' gaps may be further off.", "relaxation_energies": "Missed. 20 were too large by 0.17 eV on average (53% of the measured mean), as an offset and not a factor, and the other hybrids' were larger still. In GaN about 0.07 eV of that comes from how the measured ones are defined. Changes within a host were good to 28%, and those over 0.1 eV had the right sign in 96% of pairs. Ten phonon energies were 37% too low, largely as they leave out the ions beyond the cell.", "light": "Missed. All 16 energies were too low, by 0.45 eV on average (17%; DD-r²SCAN's missed by 12% and HISS's by 11%) and by up to 1.3 in ZnO, though changes over 0.2 eV within a host all had the right sign. Ten widths in GaN were within 11% on average, but their order was unreliable.", "cross_sections": "Missed badly. 30 of 44 got a value. The 16 that release under three times their relaxation energy were off by a median factor of 10, and by up to 10⁵. The other 14 were off by a median factor of about 6,000, and by up to 10¹⁰ or more, nearly all too low, as were all 7 at attractive centres.", "barriers": "Missed. The cross-sections' own had a value for only 11, which missed by 0.02 eV on average, or as much as their size. Of the 16 classical barriers on the curves, 8 were under 0.1 eV, and the rest were 0.12 to 2.3 eV. So a high barrier or a small cross-section here doesn't show that the real capture is slow."}, "known_error": "A random sample, of 69 levels of 25 defects, was repeated in HSE06 in a cell about twice as large, at one k-point. In gaps over 2 eV the levels moved by 0.3% of the gap on average, the relaxation energies by 1.5% of their mean and the barriers by 5% of theirs. In narrower gaps those were 1.3%, 7% and 27%, the last mostly in a few cases. Cross-sections typically moved under twofold, but at worst by over 10⁵ (in Ge). By the later, fuller set of those repeats, about one in nine distances between the minima, and one in seven Huang–Rhys factors, moved by 10% or more. Searching 26 crossings in all coordinates changed their barriers by about 20% of their mean, and lowered 5 by over 0.1 eV. In a small cell, VASP's HSE06 repeated 172 sums of the two relaxation energies to 0.3% of their mean in the wider gaps, and to 0.5% in the narrower. In one more it ended in another electronic state, and was 55% higher. A barrier that rests on an extended curve is rough. Searching 61 defects again, with three times the random moves, found a lower state at 7 of their 183 stable charges (4%).", "definitions": "Q is the mass-weighted distance along the straight line from the higher charge's minimum (x = 0) to the lower's (x = 1). A charge's relaxation energy is its energy at the other's structure above its own minimum. Its phonon energy is from the cell's curvature along Q about that minimum, and its Huang–Rhys factor counts the phonons in its relaxation. A barrier on the curves is the least classical energy at which the two states meet, with the carrier at its band's edge. Tunnelling or a crossing off the line can make a real activation energy far lower, and a repulsive centre's field adds to it. Marcus's is (released − λ)²/4λ, for the mean relaxation energy λ, where the two are within twofold. A capture is inverted if it releases more than the final charge's relaxation energy. Light's energies are vertical ones, between the level and that band's edge. They're given where they lie in the gap and both charges keep the carrier on the defect, and don't show that it glows. A width is at half height, for a Gaussian. It takes one vibration along the line for all those in the cell, and so is narrower than they would give wherever soft and stiff ones both take part. A cross-section is for direct capture by many phonons alone, into one final structure, and is the coefficient over √(3kT/m), with the density-of-states mass. It leaves out capture through excited or hydrogen-like states, other vibrations, Auger capture and light, so a real one can be far larger. The carrier is taken to be in its band, though many oxides trap holes by themselves. A host's atom between the sites, with an empty site beside it, has sometimes just swung aside by about 1 Å, with its bonds whole. A small v is a vacancy.", "band_gap_eV": {"HSE06": 3.21, "DD-r²SCAN": 3.69, "HISS": 4.06, "r²SCAN": 2.36}, "level_above_valence_band_eV": {"HSE06": 2.62, "DD-r²SCAN": 2.95, "HISS": 2.75, "r²SCAN": 2.31}, "distance_between_the_minima_u½Å": {"HSE06": 1.32, "DD-r²SCAN": 1.32, "HISS": 1.23, "r²SCAN": 1.41}, "longest_move_of_an_atom_Å": {"HSE06": 0.1, "DD-r²SCAN": 0.11, "HISS": 0.09, "r²SCAN": 0.12}, "part_of_each_relaxation_energy_from_ions_beyond_the_cell_eV": 0.14, "states": [{"charge": 0, "net_spin_μB": 5, "structure_in_HSE06": "One As lies on a 4-fold site of N, with 3 Ga at 2.27 Å and 1 Fe at 2.30 Å. One Fe lies 0.48 Å from a 4-fold site of Ga, with 3 N at 1.95 Å and 1 As at 2.30 Å. Those two atoms are 2.30 Å apart.", "relaxation_energy_eV": {"HSE06": 0.46, "DD-r²SCAN": 0.47, "HISS": 0.5, "r²SCAN": 0.41}, "phonon_energy_meV": {"HSE06": 40, "DD-r²SCAN": 41, "HISS": 46, "r²SCAN": 34}, "Huang_Rhys_factor": {"HSE06": 9.4, "DD-r²SCAN": 9.6, "HISS": 9.3, "r²SCAN": 9.3}}, {"charge": -1, "net_spin_μB": 4, "structure_in_HSE06": "One As lies on a 4-fold site of N, with 3 Ga at 2.26 Å and 1 Fe at 2.31 Å. One Fe lies 0.55 Å from a 4-fold site of Ga, with 3 N at 1.99 to 2.08 Å and 1 As at 2.31 Å. Those two atoms are 2.31 Å apart.", "relaxation_energy_eV": {"HSE06": 0.45, "DD-r²SCAN": 0.46, "HISS": 0.49, "r²SCAN": 0.4}, "phonon_energy_meV": {"HSE06": 38, "DD-r²SCAN": 38, "HISS": 43, "r²SCAN": 32}, "Huang_Rhys_factor": {"HSE06": 9.6, "DD-r²SCAN": 9.9, "HISS": 9.7, "r²SCAN": 9.5}}], "electron_capture": {"reaction": "As_N–Fe_Ga(0) + e⁻ → As_N–Fe_Ga(-1)", "centre": "neutral", "energy_released_eV": {"HSE06": 0.59, "DD-r²SCAN": 0.74, "HISS": 1.31, "r²SCAN": 0.05}, "barrier_rests_on_an_extended_curve_in": "HSE06, DD-r²SCAN and HISS", "barrier_on_the_curves_eV": {"HSE06": 0.01, "DD-r²SCAN": 0.05, "r²SCAN": 0.08}, "Marcus's_barrier_eV": {"HSE06": 0.01, "DD-r²SCAN": 0.04, "HISS": 0.34, "r²SCAN": 0.08}, "emitted_light_eV": {"HSE06": 0.15, "DD-r²SCAN": 0.27, "HISS": 0.82}, "its_width_at_0_K_eV": {"HISS": 0.39}, "absorbed_light_that_frees_the_carrier_eV": {"HSE06": 1.05, "DD-r²SCAN": 1.21, "HISS": 1.81, "r²SCAN": 0.46}, "doubts_on_the_cross_section": "The coupling along the line is very weak, as it is where symmetry forbids it, so other vibrations, or a band just past the edge, may carry the capture.", "direct_multiphonon_cross_section_at_300_K_cm²": {"HSE06": 7.9e-18, "DD-r²SCAN": 4e-18, "HISS": 1.1e-20, "r²SCAN": 4.1e-19}, "its_range_among_the_hybrids_in_decades": 2.9, "in_HSE06": {"coupling_eV_per_u½Å": 0.0019, "coupling_taken_at": "As_N–Fe_Ga(-1)", "Sommerfeld_factor_at_300_K": 1.0, "coefficient_at_300_K_cm³_per_s": 2.1e-10, "cross_section_cm²": {"150 K": 1.1e-17, "450 K": 6.5e-18}, "its_activation_energy_near_300_K_eV": -0.01}}, "hole_capture": {"reaction": "As_N–Fe_Ga(-1) + h⁺ → As_N–Fe_Ga(0)", "centre": "attractive", "energy_released_eV": {"HSE06": 2.62, "DD-r²SCAN": 2.95, "HISS": 2.75, "r²SCAN": 2.31}, "barrier_on_the_curves_eV": {"HSE06": "over 2.5", "DD-r²SCAN": "over 2.5", "HISS": "over 2.5"}, "Marcus's_barrier_eV": {"HSE06": "over 2.5", "DD-r²SCAN": "over 2.5", "HISS": "over 2.5", "r²SCAN": 2.25}, "emitted_light_eV": {"HSE06": 2.16, "DD-r²SCAN": 2.48, "HISS": 2.25, "r²SCAN": 1.9}, "its_width_at_0_K_eV": {"HSE06": 0.37, "DD-r²SCAN": 0.38, "HISS": 0.4, "r²SCAN": 0.35}, "absorbed_light_that_frees_the_carrier_eV": {"HSE06": 3.07, "DD-r²SCAN": 3.42, "HISS": 3.24}, "doubts_on_the_cross_section": "In HSE06 the capture releases over three times its relaxation energy, where one vibration gives far too little, and other routes usually take over. An attractive centre often captures much faster through its hydrogen-like states.", "direct_multiphonon_cross_section_at_300_K_cm²": {"HSE06": "under 1e-24", "DD-r²SCAN": "under 1e-24", "HISS": "under 1e-24", "r²SCAN": "under 1e-24"}, "in_HSE06": {"coupling_eV_per_u½Å": 0.0098, "coupling_taken_at": "As_N–Fe_Ga(0)", "Sommerfeld_factor_at_300_K": 12.0}}, "agreement_between_methods": {"the_level_lies": {"in the gap's upper half": "HSE06, DD-r²SCAN, HISS and r²SCAN"}, "the_lower_barrier_on_the_curves_is": {"the electron's": "HSE06, DD-r²SCAN, HISS and r²SCAN"}, "the_electron's_capture_is": {"inverted": "HSE06, DD-r²SCAN and HISS", "not inverted": "r²SCAN"}, "the_hole's_capture_is": {"inverted": "HSE06, DD-r²SCAN, HISS and r²SCAN"}, "range_of_λ_among_the_hybrids_as_percent_of_its_mean": 9}, "atoms_in_HSE06": {"orbital_that_takes_the_carrier": "By Löwdin's projections at x = 0.5 and one k-point, which can make like atoms differ, it has 88% on Fe1 (mostly d), and 1% on the half of the atoms that is furthest from the defect.", "bonds_and_near_distances_that_change_most_Å_from_0_to_-1": ["N1–Fe1 1.950 → 2.077", "Ga4–N1 1.936 → 1.894", "N2–Fe1 1.950 → 1.992", "N3–Fe1 1.951 → 1.989", "Ga6–N1 1.937 → 1.900", "Ga5–N1 1.936 → 1.899"], "columns": "atom | place at x = 0, in Å from the defect's middle | move to x = 1, in Å | moments at x = 0 and 1, in μB | Bader charges likewise", "nearest_atoms": ["As1 | 0.00 0.00 1.15 | 0.00 0.00 -0.06 | 0.18 0.07 | -0.98 -1.01", "Fe1 | 0.00 0.00 -1.15 | 0.00 0.08 -0.06 | 3.91 3.43 | 1.42 1.12", "N1 | 0.00 -1.93 -1.40 | 0.00 -0.05 -0.02 | 0.15 0.05 | -1.67 -1.69", "N2 | 1.68 0.96 -1.40 | 0.08 0.03 -0.02 | 0.15 0.08 | -1.67 -1.70", "N3 | -1.68 0.96 -1.40 | -0.08 0.03 -0.02 | 0.15 0.08 | -1.67 -1.70", "Ga1 | 1.82 1.05 2.01 | -0.03 -0.02 0.00 | 0.03 0.01 | 1.49 1.46", "Ga2 | 0.00 -2.10 2.00 | 0.00 0.03 -0.01 | 0.03 0.01 | 1.49 1.45", "Ga3 | -1.82 1.05 2.01 | 0.03 -0.02 0.00 | 0.03 0.01 | 1.49 1.46", "Ga4 | 0.00 -1.89 -3.34 | 0.00 0.00 0.03 | 0.02 0.01 | 1.68 1.68", "Ga5 | -1.59 -2.77 -0.68 | 0.02 0.01 0.00 | 0.02 0.01 | 1.70 1.69", "Ga6 | 1.59 -2.77 -0.67 | -0.02 0.01 0.00 | 0.02 0.01 | 1.70 1.69"]}, "curves_in_HSE06": {"columns": "x | Q in u½Å | the cell's energy in eV above its own minimum, of As_N–Fe_Ga(0) | of As_N–Fe_Ga(-1). Brackets mark a point that the curve leaves out, as one charge's electrons are changing their state there or before it, and a dash one that wasn't obtained.", "points": ["-2.57 | -3.39 | 2.620 | –", "-1.94 | -2.55 | 1.418 | –", "-1.30 | -1.72 | 0.616 | –", "-0.66 | -0.86 | 0.149 | (0.767)", "0.00 | 0.00 | 0.000 | 0.304", "0.25 | 0.33 | 0.021 | 0.170", "0.50 | 0.66 | 0.081 | 0.075", "0.75 | 0.99 | 0.179 | 0.018", "1.00 | 1.32 | 0.314 | 0.000", "1.69 | 2.22 | 0.859 | 0.135", "2.46 | 3.23 | 1.748 | 0.589", "3.27 | 4.30 | 2.966 | 1.388", "4.14 | 5.46 | 4.567 | 2.585"]}, "host_crystal": {"primitive_cell_Å": ["3.1839 0.0000 0.0000", "-1.5920 2.7574 0.0000", "0.0000 0.0000 5.1846"], "supercell_matrix": [[3, -1, 1], [-2, -3, 2], [1, -2, -2]], "nearest_image_Å": 12.6, "means_over_directions_in_r²SCAN": {"optical_permittivity": 5.43, "static_permittivity": 9.95, "mean_longitudinal_optical_phonon_meV": 91}, "masses_of_one_band_and_valley_in_HSE06": {"electron": {"density_of_states": 0.2, "harmonic_mean": 0.2}, "hole": {"density_of_states": 1.4, "harmonic_mean": 0.51}}}, "run_times": ["HSE06 relaxation and search for lower electronic states in our DFT code, 3 runs (156 atoms): 25 to 70 s each on one H100.", "HSE06 in our DFT code: both charges' relaxations, the points of both curves, and the searches for lower electronic states (156 atoms): 387 s on one H100.", "HSE06 relaxation of the perfect supercell, and band edges in the primitive cell, in our DFT code (156 atoms): 19 s on one H200.", "HSE06 electron–phonon couplings with the band edges in our DFT code (156 atoms): 183 s on one H100.", "DD-r²SCAN in our DFT code: both charges' relaxations, the points of both curves, and the searches for lower electronic states (156 atoms): 355 s on one H100.", "DD-r²SCAN relaxation of the perfect supercell, and band edges in the primitive cell, in our DFT code (156 atoms): 17 s on one H200.", "HISS in our DFT code: both charges' relaxations, the points of both curves, and the searches for lower electronic states (156 atoms): 412 s on one H100.", "HISS relaxation of the perfect supercell, and band edges in the primitive cell, in our DFT code (156 atoms): 28 s on one H200.", "r²SCAN in our DFT code: both charges' relaxations, the points of both curves, and the searches for lower electronic states (156 atoms): 2,263 s on 32 vCPUs (Intel Xeon 6975P-C).", "r²SCAN relaxation of the perfect supercell, and band edges in the primitive cell, in our DFT code (156 atoms): 12 s on one H200."]}